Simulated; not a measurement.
{"formula": "ZnAl2O4", "space_group": "Fd-3m", "property": "the elastic constants, and the bulk, shear and Young's moduli, in HSE06+D3", "method": {"name": "small strains in HSE06, starting from the crystal as relaxed in HSE06+D3", "program": "dft", "run_in": "HSE06+D3", "as_run": ["The DFT code strained the relaxed crystal in HSE06+D3. Its stresses are corrected for a coarse k-mesh by runs of r²SCAN+rVV10."], "in_general": "The crystal is relaxed in HSE06, with D3 dispersion if its ground state is in HSE06+D3 or has layers, chains or molecules, and strained slightly along each independent direction, in its magnetic order. Each cell's atoms are relaxed on a coarse k-mesh, and r²SCAN's change of stress on a fine one corrects for that, except in magnetic, correlated or nearly gapless insulators. The moduli are Hill's means at 0 K. The DFT code relaxes the crystal and each strained cell's atoms, and gives the stresses. Our own scripts combine them and fit the constants."}, "notes": ["The DFT code strained the relaxed crystal in HSE06+D3. Its stresses are corrected for a coarse k-mesh by runs of r²SCAN+rVV10."], "structure": {"origin_choice": 2, "cell": {"a": 8.023}, "sites": [["Zn", "8a", 0.125, 0.125, 0.125], ["Al", "16d", 0.5, 0.5, 0.5], ["O", "32e", 0.2641, 0.2641, 0.2641]], "relaxed_in": "HSE06+D3", "starting_structure": "a measured one from the Crystallography Open Database"}, "values": {"bulk_modulus_in_HSE06+D3_in_GPa": 221, "shear_modulus_in_HSE06+D3_in_GPa": 112, "Young's_modulus_in_HSE06+D3_in_GPa": 287}, "notes_on_the_results": {"notes": ["Elastic constants in GPa (atoms relaxed under strains of about 1%): C₁₁ = 315, C₁₂ = 174, C₄₄ = 153.", "A polycrystal, by Hill's mean: bulk modulus 221 GPa, shear modulus 112 GPa, Young's modulus 287 GPa, Poisson's ratio 0.28.", "Held at the hybrid's lattice and not its own, and with its atoms relaxed, r²SCAN+rVV10 gives a bulk modulus of 230 GPa and a shear modulus of 110 GPa."]}, "run_times": {"this_calculation": ["r²SCAN+rVV10 relaxation in a fixed cell for the elastic constants (14 atoms, 5×5×5 k-mesh, 3 steps): 38 s on 4 vCPUs (AMD EPYC).", "r²SCAN+rVV10 relaxation in a fixed cell for the elastic constants, 2 runs (14 atoms, 5×5×5 k-mesh, 6 steps): 29 to 32 s each on 16 vCPUs (AMD EPYC).", "HSE06+D3 relaxation in a fixed cell for the elastic constants, 2 runs (14 atoms, 3×3×3 k-mesh, 3 steps): 37 to 42 s each on 16 vCPUs (AMD EPYC).", "r²SCAN+rVV10 single point for the elastic constants, 4 runs (14 atoms): from 5 s (3×3×3 k-mesh) to 7 s (5×5×5 k-mesh) on 4 vCPUs (AMD EPYC), summing to 24 s.", "Together these used 41 vCPU-minutes."]}}